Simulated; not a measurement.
{"formula": "HgCdS2", "space_group": "Pnma", "property": "band gap", "method": {"name": "HSE06, without phonons or spin–orbit coupling, but for the values that name the coupling", "program": "dft", "known_error": "In our tests on 27 semiconductors to which it gave under 1 eV, HSE06 missed the measured gap by 0.2 eV on average."}, "notes": ["The change that spin–orbit coupling makes to the gap is from HSE06 made self-consistent with it."], "caution": "The crystal's structure or ground state is in some doubt; see the notes after the results.", "values": {"band_gap_eV": 0.9, "gap_type": "direct", "valence_top_at": "Γ", "conduction_bottom_at": "Γ", "least_direct_gap_eV": 0.9, "band_gap_with_spin_orbit_eV": 0.9, "least_direct_gap_with_spin_orbit_eV": 0.9}, "structure": {"cell": {"a": 6.691, "b": 3.868, "c": 14.867}, "sites": [["Hg", "4c", 0.192, 0.25, 0.1699], ["Cd", "4c", 0.3253, 0.25, 0.9234], ["S", "4c", 0.2058, 0.25, 0.5614], ["S", "4c", 0.3078, 0.25, 0.3278]], "relaxed_in": "r²SCAN+rVV10", "starting_structure": "a calculated one from the Alexandria database"}, "ground_state": {"method": "r²SCAN+rVV10", "program": "dft", "energy_above_hull_meV_per_atom": 92, "band_gap_eV": 0.36, "band_gap_with_spin_orbit_eV": 0.35, "magnetic_order": "none"}, "notes_on_the_results": {"notes": ["The coupling changes the ground state's gap by at most a third, and on average narrows its direct gaps by under a third of the least one, so the bands are taken not to be inverted by it.", "The remaining notes are on the crystal's structure and ground state.", "Another structure of this formula, one built by analogy in space group P-4m2, lies 66 meV per atom below the crystal."]}, "run_times": {"this_property": ["HSE06 single point with band energies (16 atoms, 40 k-points, bands at 3 k-points): 24 s on 32 vCPUs (Intel Xeon).", "HSE06 single point with band energies, 2 runs (16 atoms): 26 s (24 k-points, bands at 3 k-points) and 41 s (18 k-points, bands at 4 k-points) on 16 vCPUs (Intel Xeon).", "HSE06+SOC single point (16 atoms, 24 k-points): 2.8 min on 32 vCPUs (Intel Xeon).", "Together these used 2.0 vCPU-hours."]}}